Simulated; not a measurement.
{"formula": "CsNbBr3Cl3", "space_group": "R3m", "property": "refractive index and optical absorption", "method": {"name": "r²SCAN+rVV10 by independent particles, moved to HSE06's gap, without excitons, local fields, phonons or spin–orbit coupling", "program": "dft", "known_error": "In our tests on 54 crystals with direct gaps over 1.2 eV, it missed the refractive index measured below the gap by 3% on average, while Abbe numbers were about a quarter too high, and absorption near the edge was often only half the measured."}, "notes": ["The onsets share the error of HSE06's gap. We have no test on such crystals, and in our tests on other compounds of early transition metals HSE06 was usually wider than the measured gap, mostly an edge of absorption, by 0.4 to 1.0 eV.", "The remaining notes are on the crystal's structure and ground state.", "The gap of a halide in r²SCAN+rVV10 is typically 25 to 35% too narrow, by our tests."], "structure": {"cell": {"a": 7.293, "c": 18.195}, "sites": [["Cs", "3a", 0, 0, 0], ["Nb", "3a", 0, 0, 0.2491], ["Br", "9b", 0.1706, 0.8294, 0.8348], ["Cl", "9b", 0.1534, 0.8466, 0.3239]], "relaxed_in": "r²SCAN+rVV10", "starting_structure": "a calculated one, made by putting other elements into a structure from the Materials Project or the Crystallography Open Database and relaxing it with the learned potential PET-OMat"}, "values": {"refractive_index_at_long_wavelengths": 2.01, "electronic_permittivity": 4.03, "refractive_index_at_589_nm": 2.21, "refractive_index_at_589_nm_by_polarisation": {"across c": 2.24, "along c": 2.16}, "birefringence_at_long_wavelengths": 0.016, "birefringence_at_589_nm": 0.076, "abbe_number": null, "onset_of_direct_absorption_at_1_per_μm_eV": 2.54, "onset_above_band_gap_eV": 0.06, "onset_of_direct_absorption_at_10_per_μm_eV": 2.7, "direct_absorption_at_589_nm_per_μm": 0, "efficiency_of_an_ideal_solar_cell_0.5_μm_thick_by_direct_absorption_percent": 11.5}, "ground_state": {"method": "r²SCAN+rVV10", "program": "dft", "energy_above_hull_meV_per_atom": 37, "magnetic_order": "none"}, "notes_on_the_results": {"notes": ["Every transition is moved up by 0.71 eV, which makes the least direct gap 2.52 eV, as in HSE06. The band gap in HSE06 is 2.48 eV, and without phonons nothing is absorbed between the two.", "The transition across r²SCAN+rVV10's least direct gap, at Γ, is weak: its Kane energy 2|p|²/m is 0.24 eV, as a mean over polarisations (0.36 across c and 0.00 along c). That is summed over the 3 transitions within about 0.03 eV of the lowest. The first transition at that point whose mean Kane energy is 1 eV or more lies 0.81 eV higher.", "Some polarisation reaches 1 per μm at 2.53 eV, and at 2.70 eV all of them do, a spread of 0.16 eV. By axis, it is first reached at 2.53 eV across c and 2.70 eV along c.", "Up to 10 eV, the mean ε₂, smoothed by 0.1 eV, has 5 peaks, of which the lowest in energy and the most prominent are 2.4 at 2.9 eV, 5.8 at 3.6 eV, 3.6 at 6.5 eV and 2.6 at 7.7 eV.", "The mean index rises by 0.4801 from 656 to 486 nm, for an Abbe number of 2.5, which doesn't count, since the crystal absorbs at or near those wavelengths.", "Sunlight (AM1.5G) offers 6.5 mA/cm² above the band gap of 2.48 eV, of which a film 500 nm thick on a mirror, with no reflection at its front, absorbs 5.8. With only the radiative loss of a perfect absorber with that gap, a film's efficiency would be 11.5%."]}, "run_times": {"this_property": ["HSE06 single point with band energies (8 atoms, 50 k-points, bands at 2 k-points): 18 s on 16 vCPUs (AMD EPYC).", "r²SCAN+rVV10 single point with independent-particle optics (8 atoms, 4×4×4 k-mesh, 86 bands, k·p interpolation between the k-points): 27 s on 4 vCPUs (AMD EPYC).", "r²SCAN+rVV10 single point with independent-particle optics (8 atoms, 4×4×4 k-mesh, 1 k-point for the optics, 22 empty bands): 28 s on 4 vCPUs (AMD EPYC).", "Together these used 8.5 vCPU-minutes."]}}